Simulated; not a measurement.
{"formula": "BaSbAsO6", "space_group": "P312", "property": "dielectric response", "method": {"name": "r²SCAN perturbation theory, at 0 K", "program": "dft", "known_error": "In our tests against measurements, in r²SCAN, electronic permittivities of main-group and closed-shell compounds were typically 4% too high (65 crystals), and static ones under 20 were 4% off (85, mostly measured at room temperature)."}, "notes": ["The indices and the reflectance, at normal incidence, hold well below the gap and above the vibrations, and the polarisability is by Clausius and Mossotti's relation. A single permittivity is a mean over directions, and the single index and the reflectance follow from the mean electronic permittivity. The principal indices are listed lowest first, and the birefringence is their spread.", "Tensors have x along a and y in the plane of a and b, and a Born tensor is that of the atom at its site's listed position, with a row for each direction of the field.", "The listed frequencies are harmonic, at Γ and transverse, with each degenerate set given once. Stability away from Γ wasn't calculated.", "The static permittivity is for a cell that keeps its shape, so it leaves out any part from a piezoelectric strain.", "The values leave out spin–orbit coupling.", "The remaining notes are on the crystal's structure and ground state.", "The gap in r²SCAN is typically 20 to 30% too narrow, by our tests."], "structure": {"cell": {"a": 5.118, "c": 5.831}, "sites": [["Ba", "1a", 0, 0, 0], ["Sb", "1d", "1/3", "2/3", 0.5], ["As", "1f", "2/3", "1/3", 0.5], ["O", "6l", 0.3955, 0.0203, 0.3153]], "relaxed_in": "r²SCAN", "starting_structure": "a calculated one from the Alexandria database"}, "values": {"static_permittivity": 9.95, "electronic_permittivity": 3.29, "ionic_permittivity": 6.67, "refractive_index": 1.81, "principal_refractive_indices": [1.728, 1.854, 1.854], "birefringence": 0.126, "reflectance_below_the_gap": 0.083, "electronic_polarisability_Å3_per_formula_unit": 13.7, "static_permittivity_tensor": [[10.9, 0, 0], [0, 10.9, 0], [0, 0, 8.03]], "electronic_permittivity_tensor": [[3.44, 0, 0], [0, 3.44, 0], [0, 0, 2.98]], "born_charges_e": [{"site": "Ba", "mean": 2.85, "tensor": [[2.46, 0, 0], [0, 2.46, 0], [0, 0, 3.64]]}, {"site": "Sb", "mean": 4.24, "tensor": [[4.94, 0, 0], [0, 4.94, 0], [0, 0, 2.82]]}, {"site": "As", "mean": 4.28, "tensor": [[4.94, 0, 0], [0, 4.94, 0], [0, 0, 2.95]]}, {"site": "O", "mean": -1.89, "tensor": [[-1.64, -0.06, -0.4], [-0.08, -2.47, -0.14], [-0.45, -0.08, -1.57]]}], "infrared_active_frequencies_cm-1": [94, 125, 173, 223, 293, 314, 372, 469, 513, 562, 588, 644, 701], "permittivity_that_each_adds": [1.89, 1.28, 0.0, 0.14, 0.03, 1.14, 0.29, 0.45, 1.04, 0.02, 0.26, 0.11, 0.01], "other_optical_frequencies_cm-1": [309, 673, 700], "highest_polar_longitudinal_frequency_cm-1": 721}, "ground_state": {"method": "r²SCAN", "program": "dft", "energy_above_hull_meV_per_atom": 17, "magnetic_order": "none"}, "notes_on_the_results": {"notes": ["Of the 6.67 that the ions add to the mean permittivity, 1.89 comes from the vibration at 94 cm⁻¹ (kinetic energy 68% Ba, 13% Sb and 11% O), 1.28 from that at 125 cm⁻¹ (60% Ba and 26% O) and 1.14 from that at 314 cm⁻¹ (70% O and 30% Sb). The polar vibrations' mean frequency, weighted by what each adds and taken over inverse squares, is 144 cm⁻¹.", "The lowest optical vibration's kinetic energy is 68% Ba, 13% Sb and 11% O, and the highest one's 97% O."]}, "run_times": {"this_property": ["r²SCAN DFPT Γ-point phonons, permittivity and Born charges with their ground state (9 atoms, 81 k-points, further k-points of its own for the field's response): 22 s on 16 vCPUs (AMD EPYC)."]}}